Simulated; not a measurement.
{"series": "Conductors on both sides of 7 atomic planes of Mo(110)", "what_changes": "the conductor, and with it the match of the lattices", "about": "These values are gathered from the members' own records, and the series may have further members that aren't given here. A pair of members is compared in the methods that have both. The methods disagree on it if two put it in opposite orders, each by more than any stated margin, and it's otherwise too close to tell if one is within that margin. Signs are counted likewise. A percentage is null where the mean size is within the margin. Agreement between methods doesn't show that they're right.", "quantities": [{"quantity": "the specific resistance at 300 K, in fΩ m²", "methods_and_checks": ["Landauer transmission at zero bias between perfect leads, by plane-wave DFT, with every method on one structure. The value is 1/G − (1/G₁ + 1/G₂)/2, where G₁ and G₂ are the ballistic conductances of the two leads alone. This method missed its lab check. On sharp joins of 27 pairs of elemental metals, the main method differed from the resistances measured in cold, mostly sputtered multilayers by a factor of 1.8 on average, with 16 too high, and several off by over threefold. A magnet counted by a quarter of the sum of its two spins' resistances. Without the 4 pairs that mix most in those samples the mean factor was 1.6. Where two pairs' measurements differ by over 75%, it ordered them rightly 83% of the time. Through a layer of h-BN it was many orders of magnitude under the one measurement, whose transferred sheet may not have been in clean contact. We found no usable measurement for a conducting liner, a residue or a compound's join."], "members": [{"member": "Cu(111)", "note": "10:8:10 cells of Cu:Mo:Cu, with their closest rows 6° apart and strains of up to 1.1%. Other forms, in r²SCAN: 2.02 (0.04 J/m² higher).", "r²SCAN": 2.03, "PBEsol": 1.96, "LAK": 2.18}, {"member": "Ir(111)", "note": "15:14:15 cells of Ir:Mo:Ir, with their closest rows 11° apart and strains of up to 1.4%.", "r²SCAN": 1.77, "PBEsol": 1.65, "LAK": 1.92, "PBEsol+SOC": 1.77}, {"member": "Rh(111)", "note": "6:5:6 cells of Rh:Mo:Rh, with their closest rows 19° apart and strains of up to 3.0%.", "r²SCAN": 1.92, "PBEsol": 1.85, "LAK": 2.01}, {"member": "Ru(0001)", "note": "15:14:15 cells of Ru:Mo:Ru, with their closest rows 11° apart and strains of up to 1.8%.", "r²SCAN": 1.49, "PBEsol": 1.44, "LAK": 1.6}, {"member": "W(110)", "note": "4:4:4 cells of W:Mo:W, with their closest rows 0° apart and strains of up to 0.4%. In r²SCAN, PBEsol, LAK and PBEsol+SOC: the program warned of pseudosymmetry.", "r²SCAN": 0.15, "PBEsol": 0.146, "LAK": 0.184, "PBEsol+SOC": 0.196}], "agreement": {"margin": 0.02, "all methods": {"on_each_member's_sign": {"agree": 5, "disagree": 0}, "on_each_pair's_order": {"agree": 10, "disagree": 0}}, "PBEsol against r²SCAN": {"on_each_member's_sign": {"agree": 5, "disagree": 0}, "on_each_pair's_order": {"agree": 10, "disagree": 0}, "mean_difference": -0.0628, "mean_absolute_difference_as_percent_of_the_mean_size": 4.3, "mean_absolute_difference_in_changes_between_members_as_percent_of_their_mean_size": 6.0}, "LAK against r²SCAN": {"on_each_member's_sign": {"agree": 5, "disagree": 0}, "on_each_pair's_order": {"agree": 10, "disagree": 0}, "mean_difference": 0.107, "mean_absolute_difference_as_percent_of_the_mean_size": 7.3, "mean_absolute_difference_in_changes_between_members_as_percent_of_their_mean_size": 7.0}, "PBEsol+SOC against r²SCAN": {"on_each_member's_sign": {"agree": 2, "disagree": 0}, "on_each_pair's_order": {"agree": 1, "disagree": 0}, "mean_difference": 0.023, "mean_absolute_difference_as_percent_of_the_mean_size": 2.4, "mean_absolute_difference_in_changes_between_members_as_percent_of_their_mean_size": 2.8}}}, {"quantity": "the work of adhesion (the least, where several interfaces were parted), in J/m²", "methods_and_checks": ["Plane-wave DFT, at 0 K, with the other methods as single points. Works of adhesion missed our lab check, on 12 similar pairs, nearly all with Cu. Clean cells at 0 K differed from the measurements, most of which were made hot, by 99% of their size on average (10 too high)."], "members": [{"member": "Cu(111)", "note": "10:8:10 cells of Cu:Mo:Cu, with their closest rows 6° apart and strains of up to 1.1%.", "r²SCAN": 3.59, "PBEsol": 3.83, "RPBE": 2.84}, {"member": "Ir(111)", "note": "15:14:15 cells of Ir:Mo:Ir, with their closest rows 11° apart and strains of up to 1.4%.", "r²SCAN": 5.2, "PBEsol": 5.43, "RPBE": 4.42}, {"member": "Rh(111)", "note": "6:5:6 cells of Rh:Mo:Rh, with their closest rows 19° apart and strains of up to 3.0%.", "r²SCAN": 4.88, "PBEsol": 5.14, "RPBE": 4.11}, {"member": "Ru(0001)", "note": "15:14:15 cells of Ru:Mo:Ru, with their closest rows 11° apart and strains of up to 1.8%.", "r²SCAN": 4.98, "PBEsol": 5.26, "RPBE": 4.25}, {"member": "W(110)", "note": "4:4:4 cells of W:Mo:W, with their closest rows 0° apart and strains of up to 0.4%.", "r²SCAN": 6.6, "PBEsol": 6.74, "RPBE": 5.77}], "agreement": {"margin": 0.05, "all methods": {"on_each_member's_sign": {"agree": 5, "disagree": 0}, "on_each_pair's_order": {"agree": 10, "disagree": 0}}, "PBEsol against r²SCAN": {"on_each_member's_sign": {"agree": 5, "disagree": 0}, "on_each_pair's_order": {"agree": 10, "disagree": 0}, "mean_difference": 0.23, "mean_absolute_difference_as_percent_of_the_mean_size": 4.6, "mean_absolute_difference_in_changes_between_members_as_percent_of_their_mean_size": 4.9}, "RPBE against r²SCAN": {"on_each_member's_sign": {"agree": 5, "disagree": 0}, "on_each_pair's_order": {"agree": 10, "disagree": 0}, "mean_difference": -0.772, "mean_absolute_difference_as_percent_of_the_mean_size": 15.3, "mean_absolute_difference_in_changes_between_members_as_percent_of_their_mean_size": 3.6}}}]}